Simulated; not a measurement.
{"formula": "Mg3Cd", "space_group": "P6_3/mmc", "property": "relaxed structure and ground state", "method": {"name": "PBE", "program": "dft", "in_general": "The crystal is relaxed with density functional theory in a plane-wave PAW code, using PBE, a GGA functional, with spin. DFT starts from a learned potential's guess (PET-MAD or PET-OMat) where that lies near the starting structure, and from the starting structure too where the guess goes far. A few collinear magnetic orders are tried wherever a moment survives, and the relaxation keeps the starting symmetry unless such an order lowers it. All this is at 0 K, for perfectly ordered crystals, without zero-point energy, spin–orbit coupling, a Hubbard U or long-range dispersion forces."}, "structure": {"cell": {"a": 6.342, "c": 5.035}, "sites": [["Mg", "6h", 0.8319, 0.6638, 0.25], ["Cd", "2c", "1/3", "2/3", 0.25]], "relaxed_in": "PBE", "starting_structure": "a calculated one from the Materials Project", "before_relaxation": {"space_group": "P6_3/mmc", "cell": {"a": 6.3, "c": 4.947}, "sites": [["Mg", "6h", 0.8325, 0.665, 0.25], ["Cd", "2c", "1/3", "2/3", 0.25]]}}, "values": {"volume_Å3_per_atom": 21.93, "density_g_per_cm3": 3.51, "formation_energy_eV_per_atom": -0.074, "band_gap_eV": 0.0, "magnetic_order": "none"}, "notes_on_the_results": {"notes": ["Relaxed Mg₃Cd: space group P6_3/mmc, 8 atoms in the primitive cell, 21.93 Å³ per atom, 3.51 g/cm³", "Neighbours: Mg has 4 Cd (2 at 3.10 and 2 at 3.17 Å) and 8 Mg (4 at 3.12, 2 at 3.14 and 2 at 3.20 Å) [anticuboctahedron]. Cd has 12 Mg (6 at 3.10 and 6 at 3.17 Å) [anticuboctahedron].", "Formation energy: −0.074 eV per atom, from hcp Mg (space group P6_3/mmc) and hcp Cd (space group P6_3/mmc).", "Magnetism: no moments survive from a start with parallel spins.", "Band gap (PBE): none, so it is a metal. The density of states at the Fermi level, averaged over about 0.1 eV, is 0.34 per eV per atom."]}, "run_times": {"this_calculation": ["PBE single point, 4 runs (8 atoms): from 5 s (252 k-points, light settings) to 8 s (640 k-points) on 4 vCPUs (AMD EPYC), summing to 26 s.", "PBE relaxation (8 atoms, 288 k-points, 5 steps): 12 s on 4 vCPUs (AMD EPYC).", "PBE single point with band energies (8 atoms, 288 k-points, bands at 136 k-points): 11 s on 4 vCPUs (AMD EPYC).", "Together these used 3.3 vCPU-minutes."]}}